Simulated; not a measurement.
{"formula": "Cu2Al3", "space_group": "P-3m1", "property": "surface energy and work function", "of": {"face": "(1 0 -1 0)", "terminations": ["Al, with CuAl at 1.18 Å beneath it as cut", "CuAl, with CuAl at 1.18 Å beneath it as cut"]}, "method": {"name": "r²SCAN on a slab", "program": "dft", "known_error": "In our r²SCAN tests, work functions were 0.2 eV too low on average and up to 0.7 (37 faces of 16 crystals), and five elements' mean surface energies within 21% of measurement; compounds' are untested."}, "notes": ["The surface stress is rough: in our test on one face of a metal, it went from 0.8 to 1.9 N/m with the mesh and the thickness.", "The cut breaks 24.4 Cu–Al (2.50 to 2.55 Å), 19.5 Al–Al (2.80 to 2.94 Å) and 4.9 Cu–Cu (2.86 Å) bonds per nm², for the two new faces together.", "The slab's two sides differ, so its energy and stress are their means, and any pair of numbers is in the order of the terminations.", "The slab is bare and stoichiometric. A learned potential (PET-OMat) chose its cut and starting positions, from which r²SCAN relaxed it, with its middle held. A reconstruction may have been missed, and no other thickness was tried."], "values": {"mean_surface_energy_J_per_m2": 1.37, "work_function_eV": [4.42, 4.36], "mean_tensile_surface_stress_averaged_over_directions_N_per_m": 1.8, "outer_atoms_move_out_from_slab_middle_A": [{"Al": 0.06}, {"Cu": -0.13, "Al": -0.07}]}, "structure": {"cell": {"a": 4.102, "c": 4.988}, "sites": [["Cu", "2d", "1/3", "2/3", 0.1598], ["Al", "1a", 0, 0, 0], ["Al", "2d", "1/3", "2/3", 0.6499]], "relaxed_in": "r²SCAN", "starting_structure": "a calculated one from the Materials Project", "slab": {"atoms": 20, "thickness_A": 14.2, "surface_cell": {"a": 4.1, "b": 4.99, "gamma": 90.0}}}, "ground_state": {"method": "r²SCAN", "program": "dft", "energy_above_hull_meV_per_atom": 30, "magnetic_order": "none"}, "notes_on_the_results": {"notes": ["Another cut of this face gives 1.2 J/m²."]}, "run_times": {"this_property": ["The learned potential PET-OMat, first guess at the structure, which DFT may not use (5 atoms): 8 s on 4 vCPUs (Intel Xeon).", "The learned potential PET-OMat, screening and relaxations of candidate slabs, 3 runs (at most 112 atoms): from 32 s (1 face) to 3.0 min (13 faces) on 16 vCPUs (AMD EPYC), summing to 4.2 min.", "r²SCAN relaxation in a fixed cell, 4 runs (cell with vacuum): from 18 s (15 atoms, 81 k-points, 4 steps) to 4.2 min (30 atoms, 48 k-points, 4 steps) on 16 vCPUs, summing to 6.9 min.", "r²SCAN single point, 4 runs: from 28 s (30 atoms, 88 k-points, cell with vacuum) to 50 s (10 atoms, 1,463 k-points) on 16 vCPUs, summing to 2.4 min.", "r²SCAN single point, 4 runs: from 7 s (5 atoms, 2,548 k-points) to 39 s (5 atoms, 2,926 k-points) on 4 vCPUs (AMD EPYC), summing to 79 s.", "Together these used 3.7 vCPU-hours.", "These runs were for 4 cuts of its faces together."]}}